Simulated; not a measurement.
{"formula": "RbTaB2O6", "space_group": "Pmn2_1", "property": "elastic stiffness", "method": {"name": "r²SCAN, from the stresses under small strains with the atoms relaxed, at 0 K", "program": "dft", "known_error": "In our tests of r²SCAN on semiconductors and insulators without moments, the bulk modulus was typically 6% from the measured one (167 crystals), and the shear modulus 4%, mostly too high (57)."}, "notes": ["The values leave out spin–orbit coupling.", "The remaining notes are on the crystal's structure and ground state.", "In a wide-gap oxide of Ti, V, Nb, Ta, Mo or W, the gap in r²SCAN is typically 0 to 15% below the measured edge of absorption, by our tests."], "caution": "Some of these results are doubtful; see the notes after them.", "values": {"bulk_modulus_GPa": null, "shear_modulus_GPa": null, "young_modulus_GPa": null, "poisson_ratio": null, "elastically_stable": null, "elastic_constants_GPa": null, "density_g_per_cm3": 4.56}, "structure": {"cell": {"a": 7.492, "b": 3.905, "c": 9.556}, "sites": [["Rb", "2a", 0, 0.0475, 0], ["Ta", "2a", 0, 0.3527, 0.3947], ["B", "4b", 0.1652, 0.5158, 0.682], ["O", "2a", 0, 0.545, 0.7492], ["O", "2a", 0, 0.8788, 0.3956], ["O", "4b", 0.1813, 0.3945, 0.55], ["O", "4b", 0.1906, 0.3779, 0.2553]], "relaxed_in": "r²SCAN", "starting_structure": "a calculated one from the Materials Project"}, "ground_state": {"method": "r²SCAN", "program": "dft", "energy_above_hull_meV_per_atom": 0, "magnetic_order": "none"}, "notes_on_the_results": {"notes": ["A strain of about 1% moves atoms by up to 0.30 Å, too far for the stresses to be taken as linear in it, so there are no reliable elastic constants. The crystal is very soft along that motion, or unstable. Atoms of the site O4, counting that element's sites in the structure's order, move furthest, one of them roughly along [2−11], under the strain ε₃ = +1%, ε₆ = −1.5% (x along a and y in the plane of a and b).", "A linear fit to the stresses all the same gives, in GPa, C₁₁ = 146, C₁₂ = 29.4, C₁₃ = 31.0, C₂₂ = 152, C₂₃ = 33.9, C₃₃ = 67.0, C₄₄ = 12.5, C₅₅ = 77.0, C₆₆ = 5.2 (atoms relaxed under strains of about 1%, x along a and y in the plane of a and b). Hill's mean of those gives a bulk modulus of 57.7 GPa and a shear modulus of 25.9 GPa. These numbers may be far off, and don't count as results."]}, "run_times": {"this_property": ["r²SCAN relaxation in a fixed cell for the elastic constants, 5 runs (20 atoms, 72 k-points): from 44 s (7 steps) to 3.5 min (11 steps) on 4 vCPUs, summing to 9.4 min.", "r²SCAN relaxation in a fixed cell for the elastic constants (20 atoms, 72 k-points, 7 steps): 22 s on 16 vCPUs (Intel Xeon 6975P-C).", "Together these used 43 vCPU-minutes."]}}